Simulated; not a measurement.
{"material": "Ti₂Ga on InGaP₂(110)", "family": "metallic compounds on III–V and II–VI semiconductors", "design": {"semiconductor": "InGaP2", "face": "(110)", "contact": "Ti2Ga"}, "name": "Ti₂Ga on InGaP₂(110)", "semiconductor": "InGaP2", "semiconductor_face": "(110)", "contact": "Ti2Ga", "contact_structure": "relaxed from COD 1522382", "contact_space_group": "P6_3/mmc", "spin": "none, so any magnetic order is left out", "terminating_element": null, "segregated_element": null, "method": "Periodic cells of alternating semiconductor and contact, each with two interfaces and its own orientation of the contact, which takes the strain. The learned potential PET-MAD chose each cell's endings and arrangement. Our DFT code then relaxed all but the semiconductor's middle in r²SCAN (PAW, 480 eV). A barrier joins r²SCAN's Fermi level to the bulk's HSE06 band edges through the electrostatic potential in that middle, with spin–orbit coupling in the valence edge. It and the interface energy are means of the cell's two interfaces. The interface energy is against the bulk semiconductor and the strained contact, whose strain energy is the learned potential's, at the chemical potentials given, which are in the middle of any range that is left free, and against the pure element for any added atoms. That with no reservoir has each cell at the potentials that favour it least, of those that the two crystals allow with the difference between the two mixed elements held as given. A relaxation has settled once its forces are under 0.12 eV/Å and the next step promises under 0.03 eV, or once they are under 0.35 eV/Å and two steps have gained under 0.03 eV.", "check_against_measurements": {"summary": "This method failed its comparison with measurements on such contacts. Against 47 published barriers of cleanly laid contacts on III–V crystals, nearly all pure metals and two on an antimony-covered face, it was 0.30 eV off (root mean square), and 0.19 eV too low on average. The difference between two contacts on one crystal was 0.22 eV off, which is worse than the 0.17 eV of predicting none, though the difference between two semiconductors under one metal did beat that. These compounds, the ordered alloys and interface energies are unchecked. So these values are this method's, and aren't known to be a real contact's.", "properties": {}}, "notes": ["every interface is clean and at 0 K; the search lets the outer 3 to 4 Å of each crystal mix, which for a reactive metal can take up most or all of the contact, as that may be only 11 Å thick", "the search is short and can miss the lowest arrangement, and the barriers have no image lowering or band bending", "the k-mesh is shifted to leave out the zone's centre, so states at a band's very edge aren't sampled; a negative barrier means that the Fermi level lies in the band, and its size is rough", "VASP supplied the band edges' small steps from the k-mesh to the true extrema, and the spin–orbit shift", "the two mixed elements' chemical potentials differ as the energies of formation of InP and GaP do, or as nearly as the contact allows", "InGaP₂ is an ordered crystal, which stands for the alloy with equal parts"], "caution": "Some of these results are doubtful; see the notes after them.", "electron_barrier_eV": 0.84, "hole_barrier_eV": 0.89, "hse06_band_gap_eV": 1.73, "interface_energy_J_per_m2": -0.04, "interface_energy_with_no_reservoir_J_per_m2": 0.2, "values_are": "means over the cells", "cells_without_a_result": 0, "barrier_standard_error_eV": 0.11, "barrier_standard_error_is": "from the difference between a cell's two interfaces", "chemical_potentials_against_the_elements_eV": {"In": -0.35, "Ga": -0.64, "P": -0.35, "Ti": -0.37}, "cells": [{"contact_face": "(10-11)", "contact_strains_percent": [3.3, -2.3], "area_angstrom2": 91.5, "formula": "Ga48In23P51Ti58", "electron_barrier_eV": 0.93, "hole_barrier_eV": 0.81, "interface_energy_J_per_m2": -0.09, "rough_electron_barriers_at_the_semiconductors_upper_and_lower_faces_from_the_field_in_its_middle_eV": [0.78, 1.07], "depth_of_the_deepest_atom_whose_bonding_differs_from_the_bulks_angstrom": 3.8, "k_mesh": [4, 2, 1], "largest_force_eV_per_angstrom": 0.091, "relaxation_settled": true, "thickest_mixed_layer_angstrom": 2.2, "contact_atoms": 82, "contact_atoms_over_3.6_angstrom_from_the_semiconductors": 49, "structure_from_the_learned_potential": {"lattice_angstrom": [[4.002, 5.714, 0.0], [-12.006, 5.714, 0.0], [1.697, -1.254, 38.25]], "species": ["Ti", "Ti", "Ti", "Ga", "Ga", "Ga", "Ti", "Ti", "Ti", "Ga", "Ga", "Ga", "Ti", "Ti", "Ti", "Ti", "Ti", "Ti", "Ti", "Ti", "Ti", "P", "P", "P", "P", "P", "P", "Ga", "P", "P", "Ga", "Ga", "Ga", "In", "In", "In", "In", "In", "P", "P", "P", "P", "Ga", "P", "Ga", "P", "Ga", "P", "Ga", "P", "P", "In", "P", "In", "P", "In", "P", "In", "Ga", "P", "Ga", "P", "Ga", "P", "Ga", "P", "P", "In", "P", "In", "P", "In", "P", "In", "Ga", "P", "Ga", "P", "Ga", "P", "Ga", "P", "P", "In", "P", "In", "P", "In", "P", "In", "Ga", "P", "Ga", "P", "Ga", "P", "Ga", "P", "P", "P", "P", "P", "In", "In", "In", "In", "Ga", "Ga", "Ga", "Ga", "Ti", "P", "In", "In", "P", "P", "P", "P", "Ti", "P", "Ti", "P", "Ti", "Ti", "Ti", "Ti", "Ti", "Ti", "Ti", "Ti", "Ga", "Ga", "Ga", "Ti", "Ti", "Ga", "Ga", "Ga", "Ti", "Ti", "Ti", "Ti", "Ti", "Ti", "Ti", "Ti", "Ti", "Ga", "Ga", "Ga", "Ti", "Ti", "Ti", "Ga", "Ga", "Ga", "Ti", "Ti", "Ti", "Ti", "Ti", "Ti", "Ti", "Ti", "Ti", "Ga", "Ga", "Ga", "Ti", "Ti", "Ti", "Ga", "Ga", "Ga", "Ti", "Ti", "Ti", "Ti", "Ti", "Ti"], "cartesian_positions_angstrom": [[-4.134, 9.478, -15.771], [1.194, 1.98, -15.743], [-1.412, 5.726, -15.678], [-0.714, 3.417, -14.618], [-3.342, 7.204, -14.601], [-9.947, 5.388, -14.592], [-0.754, 0.539, -14.585], [-6.209, 8.049, -14.48], [-3.487, 4.287, -14.44], [-6.472, 5.155, -14.368], [-8.974, 8.763, -14.233], [0.271, 7.094, -14.167], [1.327, 4.806, -13.302], [-5.48, 3.076, -12.927], [-4.402, 9.255, -12.872], [0.987, 1.826, -12.738], [-8.192, 6.701, -12.713], [-7.357, 10.06, -12.676], [-1.611, 5.598, -12.555], [-4.934, 6.171, -12.509], [-2.127, 2.39, -12.24], [3.078, 6.004, -12.147], [-3.58, 4.259, -11.904], [-6.348, 8.112, -11.894], [-3.089, 7.446, -11.828], [-0.126, 3.779, -11.707], [-6.851, 4.932, -11.652], [-1.033, 7.618, -10.514], [-9.968, 7.001, -10.336], [-2.063, 1.339, -9.938], [0.066, 5.488, -9.966], [-8.282, 5.439, -9.866], [-8.029, 11.544, -9.819], [-4.868, 6.211, -9.694], [-5.983, 8.366, -8.168], [-9.967, 8.491, -8.132], [-1.919, 8.477, -8.141], [-2.07, 2.921, -7.984], [-7.931, 10.029, -8.022], [0.024, 4.322, -7.94], [-8.003, 4.286, -7.905], [-4.041, 4.497, -7.953], [-8.004, 5.714, -6.003], [-6.003, 7.021, -6.003], [-4.002, 5.714, -6.003], [-2.001, 7.021, -6.003], [4.002, 5.714, -6.003], [-10.005, 7.021, -6.003], [0.0, 5.714, -6.003], [-2.001, 1.308, -6.003], [-8.004, 4.406, -4.002], [-6.003, 8.57, -4.002], [-4.002, 4.406, -4.002], [-6.003, 2.857, -4.002], [-8.004, 10.119, -4.002], [2.001, 2.857, -4.002], [0.0, 4.406, -4.002], [-2.001, 2.857, -4.002], [-8.004, 5.714, -2.001], [-6.003, 7.021, -2.001], [-4.002, 5.714, -2.001], [-2.001, 7.021, -2.001], [4.002, 5.714, -2.001], [-10.005, 7.021, -2.001], [0.0, 5.714, -2.001], [-2.001, 1.308, -2.001], [-8.004, 4.406, 0.0], [-6.003, 8.57, 0.0], [-4.002, 4.406, 0.0], [-6.003, 2.857, 0.0], [-8.004, 10.119, 0.0], [2.001, 2.857, 0.0], [0.0, 4.406, 0.0], [-2.001, 2.857, 0.0], [-8.004, 5.714, 2.001], [-6.003, 7.021, 2.001], [-4.002, 5.714, 2.001], [-2.001, 7.021, 2.001], [4.002, 5.714, 2.001], [-10.005, 7.021, 2.001], [0.0, 5.714, 2.001], [-2.001, 1.308, 2.001], [-8.004, 4.406, 4.002], [-6.003, 8.57, 4.002], [-4.002, 4.406, 4.002], [-6.003, 2.857, 4.002], [-8.004, 10.119, 4.002], [2.001, 2.857, 4.002], [0.0, 4.406, 4.002], [-2.001, 2.857, 4.002], [-8.004, 5.714, 6.003], [-6.003, 7.021, 6.003], [-4.002, 5.714, 6.003], [-2.001, 7.021, 6.003], [4.002, 5.714, 6.003], [-10.005, 7.021, 6.003], [0.0, 5.714, 6.003], [-2.001, 1.308, 6.003], [-4.002, 4.153, 7.7], [0.016, 4.384, 7.935], [-7.965, 10.082, 7.966], [-7.989, 4.5, 8.101], [-1.928, 2.694, 8.074], [-9.965, 8.494, 8.054], [-5.896, 8.507, 8.122], [-2.079, 8.474, 8.148], [-3.702, 5.153, 9.716], [3.591, 5.747, 9.814], [-5.865, 6.651, 10.018], [-0.366, 5.216, 10.115], [-8.677, 5.676, 10.252], [-1.448, 7.312, 10.462], [1.339, 2.248, 10.713], [-1.844, 2.839, 10.871], [1.805, 5.225, 11.338], [-7.623, 7.479, 11.465], [-7.744, 4.185, 11.722], [-6.794, 10.822, 11.686], [-2.524, 5.479, 11.877], [-4.245, 7.034, 11.943], [-5.756, 8.748, 12.41], [-4.086, 3.663, 12.463], [0.273, 6.906, 12.417], [-0.52, 0.95, 12.499], [-6.0, 5.519, 12.622], [-8.824, 9.318, 12.697], [-2.269, 8.262, 12.79], [0.084, 4.121, 12.76], [-9.032, 6.244, 13.008], [-1.977, 3.015, 14.037], [-1.562, 5.947, 14.195], [1.141, 2.147, 14.151], [-4.136, 9.771, 14.276], [-7.114, 10.633, 14.272], [-4.358, 6.867, 14.432], [-7.205, 7.719, 14.546], [2.006, 5.722, 14.5], [-4.65, 3.983, 14.767], [0.196, 7.306, 15.636], [-9.156, 9.174, 15.608], [-6.493, 5.474, 15.69], [-9.332, 6.212, 15.894], [-0.012, 4.271, 15.816], [-2.643, 8.091, 15.944], [-5.528, 8.939, 16.223], [-0.244, 1.301, 16.114], [-2.804, 5.138, 16.293], [-7.418, 10.472, 17.192], [-2.054, 2.816, 17.216], [-4.716, 6.67, 17.268], [1.756, 5.562, 17.455], [-4.907, 3.656, 17.494], [-7.572, 7.491, 17.487], [-7.722, 4.49, 17.786], [1.579, 2.59, 17.719], [-1.026, 6.43, 17.787], [-9.63, 6.01, 18.777], [-0.307, 4.097, 18.778], [-2.948, 7.905, 18.845], [-0.458, 1.116, 19.052], [-3.116, 4.937, 19.101], [-5.798, 8.755, 19.093], [-8.648, 9.572, 19.302], [-3.272, 1.964, 19.354], [-5.973, 5.761, 19.341], [1.457, 5.349, 20.38], [-5.186, 3.463, 20.391], [-7.868, 7.272, 20.373], [-1.324, 6.196, 20.689], [-8.036, 4.304, 20.714], [1.294, 2.382, 20.661], [-6.855, 10.844, 20.883], [-1.495, 3.226, 20.939], [-4.214, 7.027, 20.924], [-0.762, 0.912, 21.952], [-3.376, 4.746, 21.951], [-6.083, 8.552, 21.993], [0.41, 7.472, 22.292], [-6.262, 5.565, 22.231], [-8.94, 9.36, 22.169]]}, "structure_relaxed_in_r2scan": {"lattice_angstrom": [[4.002, 5.714, 0.0], [-12.006, 5.714, 0.0], [1.658, -1.229, 38.333]], "species": ["Ti", "Ti", "Ti", "Ga", "Ga", "Ga", "Ti", "Ti", "Ti", "Ga", "Ga", "Ga", "Ti", "Ti", "Ti", "Ti", "Ti", "Ti", "Ti", "Ti", "Ti", "P", "P", "P", "P", "P", "P", "Ga", "P", "P", "Ga", "Ga", "Ga", "In", "In", "In", "In", "In", "P", "P", "P", "P", "Ga", "P", "Ga", "P", "Ga", "P", "Ga", "P", "P", "In", "P", "In", "P", "In", "P", "In", "Ga", "P", "Ga", "P", "Ga", "P", "Ga", "P", "P", "In", "P", "In", "P", "In", "P", "In", "Ga", "P", "Ga", "P", "Ga", "P", "Ga", "P", "P", "In", "P", "In", "P", "In", "P", "In", "Ga", "P", "Ga", "P", "Ga", "P", "Ga", "P", "P", "P", "P", "P", "In", "In", "In", "In", "Ga", "Ga", "Ga", "Ga", "Ti", "P", "In", "In", "P", "P", "P", "P", "Ti", "P", "Ti", "P", "Ti", "Ti", "Ti", "Ti", "Ti", "Ti", "Ti", "Ti", "Ga", "Ga", "Ga", "Ti", "Ti", "Ga", "Ga", "Ga", "Ti", "Ti", "Ti", "Ti", "Ti", "Ti", "Ti", "Ti", "Ti", "Ga", "Ga", "Ga", "Ti", "Ti", "Ti", "Ga", "Ga", "Ga", "Ti", "Ti", "Ti", "Ti", "Ti", "Ti", "Ti", "Ti", "Ti", "Ga", "Ga", "Ga", "Ti", "Ti", "Ti", "Ga", "Ga", "Ga", "Ti", "Ti", "Ti", "Ti", "Ti", "Ti"], "cartesian_positions_angstrom": [[-4.065, 9.501, -15.844], [1.246, 1.954, -15.814], [-1.367, 5.731, -15.795], [-0.666, 3.421, -14.685], [-3.271, 7.221, -14.699], [-9.85, 5.414, -14.654], [-0.726, 0.551, -14.707], [-6.122, 8.046, -14.571], [-3.414, 4.296, -14.581], [-6.402, 5.217, -14.442], [-8.926, 8.793, -14.334], [0.374, 7.084, -14.258], [1.4, 4.834, -13.329], [-5.357, 3.106, -13.142], [-4.328, 9.314, -12.941], [1.091, 1.835, -12.79], [-8.071, 6.782, -12.823], [-7.313, 10.057, -12.815], [-1.608, 5.55, -12.766], [-4.846, 6.19, -12.557], [-2.005, 2.402, -12.334], [3.18, 6.022, -12.201], [-3.538, 4.208, -11.995], [-6.238, 8.161, -11.938], [-2.929, 7.488, -12.033], [-0.053, 3.818, -11.751], [-6.843, 5.008, -11.62], [-1.631, 7.175, -10.172], [-9.949, 7.075, -10.35], [-2.036, 1.375, -9.984], [0.16, 5.521, -10.003], [-8.07, 5.765, -9.729], [-7.973, 11.61, -9.8], [-4.81, 6.135, -9.777], [-6.117, 8.299, -8.235], [-10.004, 8.513, -8.131], [-2.053, 8.585, -8.022], [-2.085, 2.904, -7.991], [-7.975, 10.052, -8.014], [-0.005, 4.346, -7.956], [-8.148, 4.307, -7.924], [-4.069, 4.458, -7.953], [-8.004, 5.714, -6.003], [-6.003, 7.021, -6.003], [-4.002, 5.714, -6.003], [-2.001, 7.021, -6.003], [4.002, 5.714, -6.003], [-10.005, 7.021, -6.003], [0.0, 5.714, -6.003], [-2.001, 1.308, -6.003], [-8.004, 4.406, -4.002], [-6.003, 8.57, -4.002], [-4.002, 4.406, -4.002], [-6.003, 2.857, -4.002], [-8.004, 10.119, -4.002], [2.001, 2.857, -4.002], [0.0, 4.406, -4.002], [-2.001, 2.857, -4.002], [-8.004, 5.714, -2.001], [-6.003, 7.021, -2.001], [-4.002, 5.714, -2.001], [-2.001, 7.021, -2.001], [4.002, 5.714, -2.001], [-10.005, 7.021, -2.001], [0.0, 5.714, -2.001], [-2.001, 1.308, -2.001], [-8.004, 4.406, 0.0], [-6.003, 8.57, 0.0], [-4.002, 4.406, 0.0], [-6.003, 2.857, 0.0], [-8.004, 10.119, 0.0], [2.001, 2.857, 0.0], [0.0, 4.406, 0.0], [-2.001, 2.857, 0.0], [-8.004, 5.714, 2.001], [-6.003, 7.021, 2.001], [-4.002, 5.714, 2.001], [-2.001, 7.021, 2.001], [4.002, 5.714, 2.001], [-10.005, 7.021, 2.001], [0.0, 5.714, 2.001], [-2.001, 1.308, 2.001], [-8.004, 4.406, 4.002], [-6.003, 8.57, 4.002], [-4.002, 4.406, 4.002], [-6.003, 2.857, 4.002], [-8.004, 10.119, 4.002], [2.001, 2.857, 4.002], [0.0, 4.406, 4.002], [-2.001, 2.857, 4.002], [-8.004, 5.714, 6.003], [-6.003, 7.021, 6.003], [-4.002, 5.714, 6.003], [-2.001, 7.021, 6.003], [4.002, 5.714, 6.003], [-10.005, 7.021, 6.003], [0.0, 5.714, 6.003], [-2.001, 1.308, 6.003], [-4.008, 4.164, 7.704], [-0.011, 4.385, 7.932], [-7.989, 10.104, 7.98], [-7.968, 4.492, 8.092], [-1.955, 2.694, 8.067], [-9.994, 8.517, 8.049], [-5.904, 8.536, 8.124], [-2.067, 8.46, 8.149], [-3.812, 5.098, 9.777], [3.613, 5.837, 9.795], [-5.907, 6.695, 10.063], [-0.37, 5.191, 10.117], [-8.665, 5.565, 10.292], [-1.476, 7.26, 10.456], [1.423, 2.247, 10.728], [-1.794, 2.784, 10.844], [1.796, 5.219, 11.363], [-7.687, 7.459, 11.496], [-7.672, 4.087, 11.734], [-6.785, 10.771, 11.696], [-2.505, 5.411, 11.879], [-4.254, 6.966, 11.995], [-5.762, 8.699, 12.407], [-4.05, 3.603, 12.508], [0.248, 6.848, 12.38], [-0.477, 0.895, 12.449], [-6.072, 5.524, 12.752], [-8.829, 9.334, 12.724], [-2.219, 8.198, 12.862], [0.065, 4.054, 12.744], [-9.049, 6.184, 13.016], [-1.997, 2.993, 13.995], [-1.552, 5.903, 14.196], [1.144, 2.103, 14.161], [-4.13, 9.729, 14.27], [-7.079, 10.598, 14.293], [-4.354, 6.855, 14.481], [-7.202, 7.711, 14.557], [2.042, 5.716, 14.508], [-4.66, 3.974, 14.78], [0.219, 7.296, 15.59], [-9.148, 9.163, 15.624], [-6.483, 5.477, 15.693], [-9.306, 6.186, 15.914], [0.022, 4.269, 15.826], [-2.629, 8.08, 15.954], [-5.491, 8.939, 16.244], [-0.203, 1.296, 16.149], [-2.777, 5.164, 16.304], [-7.397, 10.452, 17.204], [-2.048, 2.812, 17.192], [-4.705, 6.662, 17.285], [1.782, 5.552, 17.431], [-4.875, 3.672, 17.506], [-7.555, 7.495, 17.498], [-7.705, 4.508, 17.802], [1.602, 2.59, 17.747], [-0.983, 6.434, 17.772], [-9.618, 6.013, 18.788], [-0.288, 4.095, 18.763], [-2.921, 7.917, 18.815], [-0.453, 1.13, 19.054], [-3.09, 4.955, 19.085], [-5.781, 8.759, 19.093], [-8.625, 9.587, 19.319], [-3.246, 1.986, 19.35], [-5.95, 5.777, 19.358], [1.466, 5.354, 20.35], [-5.168, 3.47, 20.378], [-7.854, 7.29, 20.38], [-1.318, 6.216, 20.661], [-7.999, 4.332, 20.708], [1.315, 2.374, 20.7], [-6.839, 10.856, 20.878], [-1.473, 3.248, 20.914], [-4.178, 7.064, 20.919], [-0.763, 0.92, 21.896], [-3.363, 4.767, 21.914], [-6.03, 8.592, 21.979], [0.434, 7.494, 22.277], [-6.238, 5.611, 22.212], [-8.907, 9.375, 22.198]]}}, {"contact_face": "(0001)", "contact_strains_percent": [2.6, 1.5], "area_angstrom2": 91.5, "formula": "Ga55In25P56Ti61", "electron_barrier_eV": 0.75, "hole_barrier_eV": 0.98, "interface_energy_J_per_m2": 0.01, "rough_electron_barriers_at_the_semiconductors_upper_and_lower_faces_from_the_field_in_its_middle_eV": [0.59, 0.92], "k_mesh": [4, 2, 1], "largest_force_eV_per_angstrom": 0.087, "relaxation_settled": true, "thickest_mixed_layer_angstrom": 3.9, "contact_atoms": 89, "contact_atoms_over_3.6_angstrom_from_the_semiconductors": 49, "structure_from_the_learned_potential": {"lattice_angstrom": [[-8.004, 0.0, 0.0], [-4.002, -11.427, 0.0], [-1.194, -1.703, 42.162]], "species": ["Ga", "Ti", "Ga", "Ga", "Ga", "Ga", "Ti", "Ti", "Ti", "Ti", "P", "Ti", "Ti", "Ti", "Ti", "P", "Ga", "Ga", "P", "Ti", "Ti", "P", "Ga", "Ti", "Ti", "P", "P", "Ga", "Ga", "P", "Ti", "Ti", "In", "Ga", "P", "In", "In", "In", "P", "P", "Ga", "P", "P", "Ga", "Ga", "Ga", "In", "In", "In", "In", "P", "P", "P", "P", "Ga", "P", "Ga", "P", "Ga", "P", "Ga", "P", "P", "In", "P", "In", "P", "In", "P", "In", "Ga", "P", "Ga", "P", "Ga", "P", "Ga", "P", "P", "In", "P", "In", "P", "In", "P", "In", "Ga", "P", "Ga", "P", "Ga", "P", "Ga", "P", "P", "In", "P", "In", "P", "In", "P", "In", "Ga", "P", "Ga", "P", "Ga", "P", "Ga", "P", "P", "P", "P", "P", "In", "In", "In", "In", "Ga", "Ga", "Ga", "P", "Ga", "P", "P", "P", "In", "P", "Ti", "Ti", "P", "P", "Ti", "Ti", "Ti", "Ti", "P", "Ga", "Ga", "Ga", "Ti", "Ti", "Ti", "Ga", "Ga", "Ti", "Ti", "Ti", "Ti", "Ti", "Ti", "Ti", "Ti", "Ti", "Ti", "Ti", "Ti", "Ga", "Ga", "Ga", "Ga", "Ga", "Ti", "Ti", "Ti", "Ti", "Ti", "Ga", "Ga", "Ga", "Ga", "Ga", "Ti", "Ti", "Ti", "Ti", "Ti", "Ti", "Ti", "Ti", "Ti", "Ti", "Ti", "Ti", "Ti", "Ti", "Ti", "Ga", "Ga", "Ga", "Ga", "Ga", "Ti", "Ti", "Ti", "Ti", "Ti"], "cartesian_positions_angstrom": [[-3.92, -1.309, -17.449], [-6.569, -1.581, -17.482], [-7.616, -3.976, -17.368], [-11.703, -10.647, -17.332], [-8.057, -8.23, -17.318], [-3.461, -5.495, -17.284], [-6.17, -6.173, -17.283], [-10.785, -8.077, -17.244], [-6.5, -10.466, -17.112], [-2.048, -3.11, -16.992], [-5.256, -8.284, -16.335], [-5.133, -3.601, -16.136], [-8.947, -5.978, -15.883], [-9.226, -10.579, -15.797], [-0.556, -0.67, -15.031], [-6.206, -1.547, -15.107], [-2.967, -4.422, -14.991], [-3.709, -9.611, -14.923], [-9.657, -8.216, -14.955], [-3.678, -1.516, -14.814], [-7.566, -3.546, -14.68], [-6.774, -10.709, -14.663], [-6.063, -5.711, -14.677], [-7.178, -8.16, -14.623], [-3.785, -6.924, -14.571], [-1.639, -2.575, -14.141], [-8.14, -5.763, -13.618], [-4.873, -3.921, -13.335], [-5.386, -0.333, -13.076], [-7.723, 0.042, -12.624], [-10.298, -9.242, -12.65], [-2.003, -4.533, -12.557], [-5.167, -8.539, -12.484], [-7.655, -9.984, -12.446], [-3.019, -6.856, -12.096], [-7.195, -2.84, -11.838], [-3.623, -2.124, -11.66], [-8.297, -7.394, -11.607], [-6.17, -10.128, -10.281], [-10.023, -10.046, -10.171], [-8.035, 0.07, -10.164], [-5.928, -4.4, -10.059], [-1.818, -4.317, -10.076], [-3.832, -5.691, -10.029], [-4.139, -0.109, -9.864], [-7.872, -5.704, -9.691], [-5.996, -8.633, -8.112], [-10.026, -8.616, -8.06], [-6.021, -2.875, -8.021], [-1.953, -2.82, -8.011], [-7.991, -1.245, -8.095], [-3.997, -7.027, -8.052], [-4.008, -1.349, -7.891], [-7.997, -7.099, -7.851], [-8.004, -5.714, -6.003], [-10.005, -10.119, -6.003], [-4.002, -5.714, -6.003], [-6.003, -10.119, -6.003], [-4.002, 0.0, -6.003], [-6.003, -4.406, -6.003], [0.0, 0.0, -6.003], [-2.001, -4.406, -6.003], [-8.004, -7.021, -4.002], [-10.005, -8.57, -4.002], [-4.002, -7.021, -4.002], [-6.003, -8.57, -4.002], [-4.002, -1.308, -4.002], [-6.003, -2.857, -4.002], [-8.004, -1.308, -4.002], [-2.001, -2.857, -4.002], [-8.004, -5.714, -2.001], [-10.005, -10.119, -2.001], [-4.002, -5.714, -2.001], [-6.003, -10.119, -2.001], [-4.002, 0.0, -2.001], [-6.003, -4.406, -2.001], [0.0, 0.0, -2.001], [-2.001, -4.406, -2.001], [-8.004, -7.021, 0.0], [-10.005, -8.57, 0.0], [-4.002, -7.021, 0.0], [-6.003, -8.57, 0.0], [-4.002, -1.308, 0.0], [-6.003, -2.857, 0.0], [-8.004, -1.308, 0.0], [-2.001, -2.857, 0.0], [-8.004, -5.714, 2.001], [-10.005, -10.119, 2.001], [-4.002, -5.714, 2.001], [-6.003, -10.119, 2.001], [-4.002, 0.0, 2.001], [-6.003, -4.406, 2.001], [0.0, 0.0, 2.001], [-2.001, -4.406, 2.001], [-8.004, -7.021, 4.002], [-10.005, -8.57, 4.002], [-4.002, -7.021, 4.002], [-6.003, -8.57, 4.002], [-4.002, -1.308, 4.002], [-6.003, -2.857, 4.002], [-8.004, -1.308, 4.002], [-2.001, -2.857, 4.002], [-8.004, -5.714, 6.003], [-10.005, -10.119, 6.003], [-4.002, -5.714, 6.003], [-6.003, -10.119, 6.003], [-4.002, 0.0, 6.003], [-6.003, -4.406, 6.003], [0.0, 0.0, 6.003], [-2.001, -4.406, 6.003], [-3.981, -1.43, 7.871], [-4.014, -7.022, 7.977], [-8.077, -7.098, 7.972], [-7.955, -1.252, 7.994], [-6.021, -8.584, 8.033], [-6.049, -2.89, 8.013], [-1.893, -2.895, 8.058], [-10.071, -8.686, 8.143], [-3.89, -0.169, 9.757], [-3.942, -5.527, 9.81], [-8.112, -5.775, 9.915], [-5.905, -10.23, 9.998], [-7.915, -0.187, 10.129], [-6.119, -4.431, 10.07], [-1.96, -4.234, 10.22], [-10.19, -9.83, 10.532], [-7.503, -2.655, 11.544], [-7.732, -7.462, 11.666], [-7.937, -9.997, 11.738], [-5.431, -8.582, 11.737], [-4.246, -1.353, 11.794], [-4.011, -6.523, 11.934], [-6.366, -0.196, 12.477], [-6.216, -5.507, 12.461], [-2.438, -3.022, 12.495], [-10.25, -8.1, 12.522], [-6.152, -10.252, 13.31], [-8.841, -5.649, 13.901], [-5.073, -3.083, 13.902], [-0.918, -0.967, 14.025], [-3.684, -0.613, 14.063], [-3.443, -5.233, 14.025], [-7.425, -8.017, 14.092], [-9.307, -9.933, 14.178], [-4.842, -7.442, 14.161], [-3.935, -9.862, 14.228], [-7.773, -3.293, 14.202], [-6.416, -0.82, 15.317], [-6.294, -5.393, 15.306], [-2.386, -2.998, 15.326], [-10.262, -7.636, 15.375], [-6.34, -9.993, 15.734], [-4.965, -7.644, 16.789], [-8.981, -5.368, 16.68], [-5.019, -3.082, 16.664], [-1.007, -0.831, 16.779], [-9.019, -9.947, 16.82], [-7.64, -7.652, 16.782], [-3.627, -5.34, 16.739], [-7.656, -3.098, 16.792], [-3.69, -0.818, 16.789], [-3.658, -9.955, 16.86], [-6.338, -9.949, 18.23], [-10.312, -7.626, 18.136], [-6.304, -5.374, 18.107], [-2.345, -3.087, 18.107], [-6.338, -0.814, 18.112], [-4.98, -7.646, 19.492], [-8.993, -5.353, 19.432], [-5.009, -3.097, 19.408], [-1.002, -0.802, 19.471], [-9.0, -9.934, 19.494], [-7.662, -7.63, 19.491], [-3.642, -5.36, 19.484], [-7.663, -3.075, 19.443], [-3.685, -0.822, 19.5], [-3.63, -9.941, 19.527], [-6.33, -9.952, 20.769], [-10.324, -7.631, 20.852], [-6.296, -5.383, 20.827], [-2.334, -3.076, 20.808], [-6.336, -0.792, 20.836], [-4.986, -7.697, 22.199], [-8.988, -5.34, 22.149], [-4.986, -3.063, 22.095], [-1.006, -0.814, 22.164], [-9.007, -9.948, 22.166], [-7.644, -7.67, 22.183], [-3.62, -5.354, 22.281], [-7.64, -3.081, 22.078], [-3.69, -0.794, 22.21], [-3.653, -9.95, 22.211], [-6.357, -10.05, 23.383], [-10.288, -7.671, 23.551], [-6.274, -5.379, 23.442], [-2.326, -2.964, 23.472], [-6.373, -0.771, 23.577]]}, "structure_relaxed_in_r2scan": {"lattice_angstrom": [[-8.004, 0.0, 0.0], [-4.002, -11.427, 0.0], [-1.156, -1.718, 42.296]], "species": ["Ga", "Ti", "Ga", "Ga", "Ga", "Ga", "Ti", "Ti", "Ti", "Ti", "P", "Ti", "Ti", "Ti", "Ti", "P", "Ga", "Ga", "P", "Ti", "Ti", "P", "Ga", "Ti", "Ti", "P", "P", "Ga", "Ga", "P", "Ti", "Ti", "In", "Ga", "P", "In", "In", "In", "P", "P", "Ga", "P", "P", "Ga", "Ga", "Ga", "In", "In", "In", "In", "P", "P", "P", "P", "Ga", "P", "Ga", "P", "Ga", "P", "Ga", "P", "P", "In", "P", "In", "P", "In", "P", "In", "Ga", "P", "Ga", "P", "Ga", "P", "Ga", "P", "P", "In", "P", "In", "P", "In", "P", "In", "Ga", "P", "Ga", "P", "Ga", "P", "Ga", "P", "P", "In", "P", "In", "P", "In", "P", "In", "Ga", "P", "Ga", "P", "Ga", "P", "Ga", "P", "P", "P", "P", "P", "In", "In", "In", "In", "Ga", "Ga", "Ga", "P", "Ga", "P", "P", "P", "In", "P", "Ti", "Ti", "P", "P", "Ti", "Ti", "Ti", "Ti", "P", "Ga", "Ga", "Ga", "Ti", "Ti", "Ti", "Ga", "Ga", "Ti", "Ti", "Ti", "Ti", "Ti", "Ti", "Ti", "Ti", "Ti", "Ti", "Ti", "Ti", "Ga", "Ga", "Ga", "Ga", "Ga", "Ti", "Ti", "Ti", "Ti", "Ti", "Ga", "Ga", "Ga", "Ga", "Ga", "Ti", "Ti", "Ti", "Ti", "Ti", "Ti", "Ti", "Ti", "Ti", "Ti", "Ti", "Ti", "Ti", "Ti", "Ti", "Ga", "Ga", "Ga", "Ga", "Ga", "Ti", "Ti", "Ti", "Ti", "Ti"], "cartesian_positions_angstrom": [[-3.869, -1.27, -17.532], [-6.512, -1.533, -17.524], [-7.728, -3.864, -17.46], [-11.726, -10.698, -17.402], [-8.138, -8.199, -17.386], [-3.622, -5.614, -17.323], [-6.345, -6.078, -17.335], [-10.842, -8.137, -17.356], [-6.478, -10.36, -17.226], [-2.295, -3.371, -17.481], [-5.353, -8.162, -16.452], [-5.153, -3.623, -16.164], [-9.064, -5.977, -15.986], [-9.253, -10.525, -15.83], [-0.517, -0.606, -14.858], [-6.25, -1.612, -15.131], [-2.754, -4.153, -15.096], [-3.849, -9.54, -15.088], [-9.748, -8.192, -15.083], [-3.701, -1.458, -14.89], [-7.857, -3.515, -14.721], [-6.766, -10.645, -14.833], [-6.168, -5.625, -14.694], [-7.236, -8.099, -14.714], [-3.887, -6.873, -14.632], [-1.752, -2.358, -13.704], [-8.234, -5.798, -13.689], [-4.623, -4.075, -13.453], [-5.747, -0.754, -12.933], [-7.911, 0.095, -12.473], [-10.501, -9.295, -12.821], [-1.998, -4.594, -12.553], [-5.416, -8.614, -12.441], [-8.099, -10.276, -12.974], [-3.112, -6.898, -12.148], [-6.898, -3.292, -11.999], [-3.595, -2.087, -11.644], [-8.334, -7.602, -11.705], [-5.988, -9.958, -10.119], [-9.945, -10.004, -10.227], [-7.984, 0.174, -10.017], [-5.949, -4.565, -9.987], [-1.839, -4.383, -10.059], [-3.818, -5.78, -10.049], [-3.954, 0.056, -9.952], [-7.936, -5.87, -9.765], [-5.951, -8.568, -8.015], [-9.993, -8.645, -8.07], [-5.982, -2.88, -8.049], [-1.97, -2.826, -8.025], [-7.971, -1.28, -8.072], [-3.943, -7.031, -8.007], [-3.992, -1.289, -7.974], [-7.997, -7.123, -7.82], [-8.004, -5.714, -6.003], [-10.005, -10.119, -6.003], [-4.002, -5.714, -6.003], [-6.003, -10.119, -6.003], [-4.002, 0.0, -6.003], [-6.003, -4.406, -6.003], [0.0, 0.0, -6.003], [-2.001, -4.406, -6.003], [-8.004, -7.021, -4.002], [-10.005, -8.57, -4.002], [-4.002, -7.021, -4.002], [-6.003, -8.57, -4.002], [-4.002, -1.308, -4.002], [-6.003, -2.857, -4.002], [-8.004, -1.308, -4.002], [-2.001, -2.857, -4.002], [-8.004, -5.714, -2.001], [-10.005, -10.119, -2.001], [-4.002, -5.714, -2.001], [-6.003, -10.119, -2.001], [-4.002, 0.0, -2.001], [-6.003, -4.406, -2.001], [0.0, 0.0, -2.001], [-2.001, -4.406, -2.001], [-8.004, -7.021, 0.0], [-10.005, -8.57, 0.0], [-4.002, -7.021, 0.0], [-6.003, -8.57, 0.0], [-4.002, -1.308, 0.0], [-6.003, -2.857, 0.0], [-8.004, -1.308, 0.0], [-2.001, -2.857, 0.0], [-8.004, -5.714, 2.001], [-10.005, -10.119, 2.001], [-4.002, -5.714, 2.001], [-6.003, -10.119, 2.001], [-4.002, 0.0, 2.001], [-6.003, -4.406, 2.001], [0.0, 0.0, 2.001], [-2.001, -4.406, 2.001], [-8.004, -7.021, 4.002], [-10.005, -8.57, 4.002], [-4.002, -7.021, 4.002], [-6.003, -8.57, 4.002], [-4.002, -1.308, 4.002], [-6.003, -2.857, 4.002], [-8.004, -1.308, 4.002], [-2.001, -2.857, 4.002], [-8.004, -5.714, 6.003], [-10.005, -10.119, 6.003], [-4.002, -5.714, 6.003], [-6.003, -10.119, 6.003], [-4.002, 0.0, 6.003], [-6.003, -4.406, 6.003], [0.0, 0.0, 6.003], [-2.001, -4.406, 6.003], [-4.002, -1.416, 7.88], [-4.012, -7.01, 7.982], [-8.09, -7.096, 7.96], [-7.979, -1.246, 8.0], [-6.022, -8.565, 8.033], [-6.073, -2.872, 7.995], [-1.918, -2.887, 8.06], [-10.084, -8.685, 8.149], [-3.927, -0.107, 9.744], [-3.956, -5.5, 9.822], [-8.141, -5.768, 9.91], [-5.89, -10.205, 10.002], [-7.901, -0.168, 10.15], [-6.144, -4.438, 10.019], [-1.975, -4.207, 10.229], [-10.153, -9.81, 10.568], [-7.323, -2.686, 11.572], [-7.735, -7.443, 11.646], [-7.911, -10.003, 11.764], [-5.446, -8.539, 11.749], [-4.214, -1.351, 11.798], [-3.988, -6.546, 11.922], [-6.37, -0.203, 12.493], [-6.186, -5.55, 12.496], [-2.355, -2.959, 12.511], [-10.196, -8.076, 12.513], [-6.077, -10.278, 13.304], [-8.8, -5.693, 13.89], [-5.08, -3.084, 13.894], [-0.914, -0.959, 14.081], [-3.691, -0.58, 14.059], [-3.419, -5.205, 14.004], [-7.402, -8.042, 14.049], [-9.289, -9.921, 14.191], [-4.839, -7.408, 14.179], [-3.891, -9.823, 14.228], [-7.784, -3.294, 14.197], [-6.402, -0.808, 15.346], [-6.294, -5.381, 15.344], [-2.397, -3.003, 15.377], [-10.236, -7.615, 15.369], [-6.314, -9.99, 15.741], [-4.958, -7.655, 16.815], [-8.993, -5.369, 16.7], [-5.017, -3.053, 16.682], [-0.99, -0.824, 16.845], [-9.0, -9.939, 16.842], [-7.633, -7.648, 16.767], [-3.648, -5.331, 16.72], [-7.662, -3.104, 16.81], [-3.671, -0.797, 16.788], [-3.642, -9.957, 16.86], [-6.317, -9.946, 18.192], [-10.304, -7.631, 18.151], [-6.305, -5.364, 18.122], [-2.343, -3.1, 18.094], [-6.334, -0.832, 18.143], [-4.983, -7.638, 19.515], [-8.979, -5.372, 19.45], [-5.002, -3.099, 19.433], [-1.006, -0.804, 19.528], [-9.01, -9.943, 19.516], [-7.653, -7.655, 19.495], [-3.628, -5.36, 19.451], [-7.662, -3.081, 19.477], [-3.685, -0.82, 19.51], [-3.651, -9.938, 19.523], [-6.332, -9.948, 20.854], [-10.327, -7.654, 20.841], [-6.32, -5.365, 20.806], [-2.321, -3.067, 20.844], [-6.338, -0.794, 20.876], [-4.976, -7.674, 22.236], [-8.981, -5.34, 22.175], [-4.966, -3.079, 22.142], [-1.02, -0.822, 22.231], [-9.017, -9.934, 22.206], [-7.649, -7.649, 22.217], [-3.628, -5.365, 22.159], [-7.628, -3.082, 22.141], [-3.688, -0.786, 22.256], [-3.674, -9.961, 22.235], [-6.374, -9.976, 23.41], [-10.334, -7.666, 23.571], [-6.266, -5.381, 23.512], [-2.311, -3.006, 23.529], [-6.358, -0.77, 23.613]]}}], "notes_on_the_results": {"notes": ["in all of its cells the two crystals have mixed, so the interface isn't abrupt: the barrier there is that of the mixed layer found, and not of the contact's own crystal and face, and the interface energy includes the heat of that reaction, as far as this thin cell and short search let it go", "the search could add or remove atoms at the chemical potentials given, as if from a reservoir, and the interface energy includes what that gained; had the two crystals been their only source, with pure elements left over or the alloy's proportions shifted, the same cells would give 0.20 J/m², or less if those elements reacted in turn"]}, "run_times": ["structure search with the learned potential PET-MAD, 3 runs (180 to 197 atoms): 824 to 1,120 s each on 16 vCPUs (AMD EPYC, Intel Xeon).", "r²SCAN relaxation in our DFT code, 2 runs (180 to 197 atoms): 533 to 566 s each on 16 vCPUs (AMD EPYC, Intel Xeon).", "r²SCAN single point in our DFT code (180 atoms): 1,186 s on 16 vCPUs (AMD EPYC).", "r²SCAN single point in our DFT code (197 atoms): 123 s on 60 vCPUs (AMD EPYC)."]}